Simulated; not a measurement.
{"formula": "Ba6Re2ON6", "space_group": "R-3", "property": "band gap", "method": {"name": "HSE06, without phonons or spin–orbit coupling", "program": "dft", "known_error": "In our tests HSE06 closed several narrow gaps, of up to 0.3 eV, and an optical one of 0.75 eV. A zero can also be false where the real crystal has a lower symmetry."}, "notes": ["The calculation keeps the crystal's symmetry, so it could miss a gap that needs orbitals or charges to order, or atoms to pair."], "caution": "The crystal's structure or ground state is in some doubt; see the notes after the results.", "structure": {"cell": {"a": 8.131, "c": 17.414}, "sites": [["Ba", "18f", 0.0152, 0.4311, 0.7483], ["Re", "6c", 0, 0, 0.2502], ["O", "3a", 0, 0, 0], ["N", "18f", 0.0058, 0.2253, 0.2486]], "relaxed_in": "r²SCAN", "starting_structure": "a calculated one from the Materials Project"}, "values": {"band_gap_eV": 0.0, "band_gap_with_spin_orbit_eV": null}, "ground_state": {"method": "r²SCAN", "program": "dft", "energy_above_hull_meV_per_atom": 2, "band_gap_eV": 0.0, "band_gap_with_spin_orbit_eV": 0.0, "magnetic_order": "none", "kind_of_order_is_decided_in_this_method": false}, "notes_on_the_results": {"notes": ["HSE06 with spin–orbit coupling wasn't run, since so plain a metal would have no gap with it either.", "The remaining notes are on the crystal's structure and ground state.", "No moments are counted, by the atomic spheres and the net moment, but the run that gives the ground state's energy is spin-polarised, which the real crystal may not be. Its spin density's absolute value adds up to 0.08 μB per atom. Other results here may be for a state without spin. A rougher run with a net moment of 2 μB held in the primitive cell lay 9.1 meV per atom lower, so a state with moments probably lies lower.", "The ground state's Fermi level lies about 0.3 eV above a gap of about 2.3 eV, with 2 electrons between them for every 15 atoms."]}, "run_times": {"this_property": ["HSE06 single point with band energies (15 atoms, 50 k-points, bands at 4 k-points): 2.2 min on 16 vCPUs (AMD EPYC).", "HSE06 single point (15 atoms, 50 k-points): 67 s on 16 vCPUs (AMD EPYC).", "Together these used 53 vCPU-minutes."]}}